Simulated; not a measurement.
{"formula": "Ni4PdPt4", "space_group": "I4/mmm", "property": "relaxed structure and formation energy", "method": {"name": "r²SCAN", "program": "dft", "known_error": "On magnetic metals in our tests, it missed measured formation enthalpies by 0.08 eV per atom and volumes by 2% on average. Its competing phases and elements may have used any of our builds. Put on one zero, their energies agreed within 0.13 meV per atom in nine of ten, but about one magnetic run in fifty ended in another state."}, "notes": ["A learned potential took the relaxation's first steps, and DFT finished it. No distortion of lower symmetry was looked for, except any that an order of spins or orbitals brings, so the crystal may be unstable against one.", "The values with spin–orbit coupling rest on a further run, with no atom moved and the spins started along c. All the others leave it out.", "The hull is built from a list of measured and predicted phases of these elements, in the same method. Most of those were relaxed by a learned potential and then loosely by DFT, which in a few left the potential's cell as it was.", "In our tests the cohesive energies of 22 transition metals missed by 0.4 eV per atom on average, and a compound carries its elements' errors in proportion.", "The states at the Fermi level are averaged over about 0.1 eV.", "The formation energy is relative to ferromagnetic fcc Ni, fcc Pd (ferromagnetic in r²SCAN, unlike the real metal; the moments lower that metal by about 10 meV per Pd atom) and fcc Pt.", "Our list of phases has no other structure of this formula, so none was compared.", "r²SCAN can give a metal moments that are too large, or that the real one lacks, and can choose the wrong order."], "values": {"formation_energy_eV_per_atom": -0.058, "energy_above_hull_meV_per_atom": 61, "cohesive_energy_eV_per_atom": 5.11, "band_gap_eV": 0.0, "states_at_fermi_level_per_eV_per_atom": 1.2, "unenhanced_sommerfeld_coefficient_mJ_per_K2_per_mol_of_atoms": 2.83, "density_g_per_cm3": 15.45, "volume_Å3_per_atom": 13.4, "magnetic_order": "ferromagnetic", "kind_of_order_is_decided_in_this_method": true, "net_moment_μB_per_formula_unit": 5.39, "formation_energy_with_spin_orbit_eV_per_atom": -0.05, "band_gap_with_spin_orbit_eV": 0.0, "states_at_fermi_level_with_spin_orbit_per_eV_per_atom": 1.28, "dimensions_of_bonding": 3, "is_polar": false, "nearest_neighbours_Å": {"Ni–Ni": 2.6, "Ni–Pt": 2.62, "Pd–Pt": 2.62}, "neighbours": {"Ni": "4 Ni (2 at 2.60 and 2 at 2.74 Å), 6 Pt (4 at 2.62 and 2 at 2.67 Å) and 2 Pd at 2.68 Å [cuboctahedron]", "Pd": "4 Pt at 2.62 Å and 8 Ni at 2.68 Å [cuboctahedron]", "Pt": "6 Ni (4 at 2.62 and 2 at 2.67 Å), 1 Pd at 2.62 Å and 5 Pt (4 at 2.72 and 1 at 2.83 Å) [cuboctahedron]"}, "shortest_distances_of_other_pairs_Å": {"Pd–Pd": 3.7}, "lowest_mixture_of_other_formulas": [{"formula": "NiPt", "space_group": "P4/mmm", "share_of_atoms": 0.778, "formation_energy_eV_per_atom": -0.132, "structure_is_from": "the Materials Project"}, {"formula": "NiPd2Pt", "space_group": "P4mm", "share_of_atoms": 0.222, "formation_energy_eV_per_atom": -0.073, "structure_is_by_analogy": true}], "energy_above_that_mixture_meV_per_atom": 61}, "structure": {"cell": {"a": 8.077, "c": 3.696}, "sites": [["Ni", "8h", 0.3301, 0.3301, 0], ["Pd", "2a", 0, 0, 0], ["Pt", "8i", 0.3247, 0, 0]], "relaxed_in": "r²SCAN", "before_relaxation": {"source": "a calculated one from the Alexandria database", "space_group": "I4/mmm", "cell": {"a": 8.146, "c": 3.729}, "sites": [["Ni", "8h", 0.3301, 0.3301, 0], ["Pd", "2a", 0, 0, 0], ["Pt", "8i", 0.3251, 0, 0]]}}, "run_times": {"relaxation_and_ground_state": ["The learned potential PET-OMat, first guess at the structure, which DFT may not use (9 atoms): 11 s on 4 vCPUs (AMD EPYC).", "r²SCAN single point, 10 runs: from 8 s (9 atoms, 320 k-points, light settings) to 57 s (9 atoms, 320 k-points, spin-polarised, light settings) on 4 vCPUs (AMD EPYC), summing to 3.5 min.", "r²SCAN single point, 8 runs (spin-polarised): from 11 s (9 atoms, 320 k-points, light settings) to 72 s (36 atoms, 180 k-points) on 16 vCPUs (AMD EPYC), summing to 4.1 min.", "r²SCAN relaxation, 3 runs (spin-polarised): from 12 s (9 atoms, 320 k-points, 4 steps) to 58 s (36 atoms, 5×5×5 k-mesh, 7 steps) on 16 vCPUs (AMD EPYC), summing to 90 s.", "r²SCAN single point with band energies (9 atoms, 1,029 k-points, bands at 229 k-points, spin-polarised): 27 s on 16 vCPUs (AMD EPYC).", "r²SCAN single point with density of states (9 atoms, 192 k-points, 1,536-point k-mesh for the density of states, spin-polarised): 12 s on 16 vCPUs (AMD EPYC).", "r²SCAN+SOC single point with density of states (9 atoms, 192 k-points, 1,536-point k-mesh for the density of states): 36 s on 16 vCPUs (AMD EPYC).", "Together these used 2.1 vCPU-hours."]}}